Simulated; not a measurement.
{"series": "Loss of a proton from M(IV) with 1 × silicate, at a net charge of +2", "what_changes": "the element M", "about": "These values are gathered from the members' own records, and the series may have further members that aren't given here. A pair of members is compared in the methods that have both. The methods disagree on it if two put it in opposite orders, each by more than any stated margin, and it's otherwise too close to tell if one is within that margin. Signs are counted likewise. A percentage is null where the mean size is within the margin. Agreement between methods doesn't show that they're right.", "quantities": [{"quantity": "pKa, with 12 outer waters", "methods_and_checks": ["Single points in def2-TZVPD and SMD water, with any CCSD(T) in a local approximation (DLPNO) and near its basis limit, on B3LYP-D4's structures and vibrations of the lowest forms that a learned potential proposed, at 25 °C. Any CCSD(T) has ωB97M-V's outer waters. All methods share their arrangements, which scatter by about 6 kJ/mol a solute, so small differences between members may be chance. Against 183 pKa values of complexes and oxoacids that were measured, or follow from measured constants, ωB97M-V's values with 12 outer waters were 1.6 powers of ten off on average (26% of their mean size), with a mean error of −0.3. The other methods' average misses were: PBE0-D3(BJ) 2.2, r²SCAN-D4 2.6, CCSD(T) 2.1 (on 81). Between like-charged cases that differ only in the ion or the ligand, the 1548 changes were off by 55% of their measured mean size, and 90% of the 1221 of a power of ten or more had the right sign. Within one oxidation state, the 563 changes were off by 80% of their measured mean size, and 85% of the 362 of a power of ten or more had the right sign. The check of ωB97M-V, whose marks were 2 powers of ten, 50% and 85%, was missed. ", {"for": ["Ti"], "about": "The local approximation can err more for a metal's oxo ions than for other species. On seven such reactions it was within 0.04 eV of canonical CCSD(T) for four, and off by 1.0, 2.2 and 2.3 powers of ten for the rest, the last being for HMnO₄'s pKa with no outer waters, which it puts at −2.0 against the canonical −4.3 (about 50% off)."}], "members": [{"member": "Ti", "note": "[Ti(H₃SiO₄)(OH)(H₂O)₄]²⁺ ⇌ [Ti(H₃SiO₄)(OH)₂(H₂O)₃]⁺ + H⁺.", "ωB97M-V": 1.9, "PBE0-D3(BJ)": 1.4, "r²SCAN-D4": 0.7, "CCSD(T)": 3.1}, {"member": "Zr", "note": "[Zr(H₃SiO₄)(OH)(H₂O)₆]²⁺ ⇌ [Zr(H₃SiO₄)(OH)₂(H₂O)₃]⁺ + 2 H₂O + H⁺. Its record lists a doubt.", "ωB97M-V": 3.9, "PBE0-D3(BJ)": -1.3, "r²SCAN-D4": 0.8}, {"member": "Hf", "note": "[Hf(H₃SiO₄)(OH)(H₂O)₅]²⁺ ⇌ [Hf(H₃SiO₄)(OH)₂(H₂O)₃]⁺ + H₂O + H⁺. Its record lists a doubt.", "ωB97M-V": -0.1, "PBE0-D3(BJ)": -2.7, "r²SCAN-D4": -1.7, "CCSD(T)": -1.0}], "agreement": {"margin": 0.5, "all methods": {"on_each_member's_sign": {"agree": 1, "disagree": 1, "too_close_to_tell": 1}, "on_each_pair's_order": {"agree": 2, "disagree": 1}}, "PBE0-D3(BJ) against ωB97M-V": {"on_each_member's_sign": {"agree": 1, "disagree": 1, "too_close_to_tell": 1}, "on_each_pair's_order": {"agree": 2, "disagree": 1}, "mean_difference": -2.77, "mean_absolute_difference_as_percent_of_the_mean_size": 140.7, "mean_absolute_difference_in_changes_between_members_as_percent_of_their_mean_size": 117.5}, "r²SCAN-D4 against ωB97M-V": {"on_each_member's_sign": {"agree": 2, "disagree": 0, "too_close_to_tell": 1}, "on_each_pair's_order": {"agree": 2, "disagree": 0, "too_close_to_tell": 1}, "mean_difference": -1.97, "mean_absolute_difference_as_percent_of_the_mean_size": 100.0, "mean_absolute_difference_in_changes_between_members_as_percent_of_their_mean_size": 47.5}, "CCSD(T) against ωB97M-V": {"on_each_member's_sign": {"agree": 1, "disagree": 0, "too_close_to_tell": 1}, "on_each_pair's_order": {"agree": 1, "disagree": 0}, "mean_difference": 0.15, "mean_absolute_difference_as_percent_of_the_mean_size": 105.0, "mean_absolute_difference_in_changes_between_members_as_percent_of_their_mean_size": 105.0}}}, {"quantity": "pKa, with no outer waters", "methods_and_checks": ["Single points in def2-TZVPD and SMD water, with any CCSD(T) in a local approximation (DLPNO) and near its basis limit, on B3LYP-D4's structures and vibrations of the lowest forms that a learned potential proposed, at 25 °C. Each species' form was chosen by ωB97M-V, allowing for outer waters, and so needn't be its lowest without them, or in another method. Against 184 pKa values of complexes and oxoacids that were measured, or follow from measured constants, ωB97M-V's values with no outer waters were 3.7 powers of ten off on average (61% of their mean size), with a mean error of −1.6. The other methods' average misses were: PBE0-D3(BJ) 3.7, r²SCAN-D4 3.6, LC-ωPBE-D3(BJ) 3.8, CCSD(T) 4.3 (on 98). Between like-charged cases that differ only in the ion or the ligand, the 1583 changes were off by 91% of their measured mean size, and 87% of the 1256 of a power of ten or more had the right sign. Within one oxidation state, the 564 changes were off by 118% of their measured mean size, and 85% of the 363 of a power of ten or more had the right sign. The check of ωB97M-V, whose marks were 2 powers of ten, 50% and 85%, was missed. ", {"for": ["Ti"], "about": "The local approximation can err more for a metal's oxo ions than for other species. On seven such reactions it was within 0.04 eV of canonical CCSD(T) for four, and off by 1.0, 2.2 and 2.3 powers of ten for the rest, the last being for HMnO₄'s pKa with no outer waters, which it puts at −2.0 against the canonical −4.3 (about 50% off)."}], "members": [{"member": "Ti", "note": "[Ti(H₃SiO₄)(OH)(H₂O)₄]²⁺ ⇌ [Ti(H₃SiO₄)(OH)₂(H₂O)₃]⁺ + H⁺.", "ωB97M-V": -7.8, "PBE0-D3(BJ)": -5.2, "r²SCAN-D4": -6.6, "LC-ωPBE-D3(BJ)": -4.9, "CCSD(T)": -5.0}, {"member": "Zr", "note": "[Zr(H₃SiO₄)(OH)(H₂O)₆]²⁺ ⇌ [Zr(H₃SiO₄)(OH)₂(H₂O)₃]⁺ + 2 H₂O + H⁺. Its record lists a doubt.", "ωB97M-V": -6.3, "PBE0-D3(BJ)": -5.9, "r²SCAN-D4": -5.0, "LC-ωPBE-D3(BJ)": -5.4}, {"member": "Hf", "note": "[Hf(H₃SiO₄)(OH)(H₂O)₅]²⁺ ⇌ [Hf(H₃SiO₄)(OH)₂(H₂O)₃]⁺ + H₂O + H⁺. Its record lists a doubt.", "ωB97M-V": -4.0, "PBE0-D3(BJ)": -2.5, "r²SCAN-D4": -2.4, "LC-ωPBE-D3(BJ)": -2.1, "CCSD(T)": -3.2}], "agreement": {"margin": 0.5, "all methods": {"on_each_member's_sign": {"agree": 3, "disagree": 0}, "on_each_pair's_order": {"agree": 2, "disagree": 1}}, "PBE0-D3(BJ) against ωB97M-V": {"on_each_member's_sign": {"agree": 3, "disagree": 0}, "on_each_pair's_order": {"agree": 2, "disagree": 1}, "mean_difference": 1.5, "mean_absolute_difference_as_percent_of_the_mean_size": 24.9, "mean_absolute_difference_in_changes_between_members_as_percent_of_their_mean_size": 57.9}, "r²SCAN-D4 against ωB97M-V": {"on_each_member's_sign": {"agree": 3, "disagree": 0}, "on_each_pair's_order": {"agree": 3, "disagree": 0}, "mean_difference": 1.37, "mean_absolute_difference_as_percent_of_the_mean_size": 22.7, "mean_absolute_difference_in_changes_between_members_as_percent_of_their_mean_size": 10.5}, "LC-ωPBE-D3(BJ) against ωB97M-V": {"on_each_member's_sign": {"agree": 3, "disagree": 0}, "on_each_pair's_order": {"agree": 2, "disagree": 0, "too_close_to_tell": 1}, "mean_difference": 1.9, "mean_absolute_difference_as_percent_of_the_mean_size": 31.5, "mean_absolute_difference_in_changes_between_members_as_percent_of_their_mean_size": 52.6}, "CCSD(T) against ωB97M-V": {"on_each_member's_sign": {"agree": 2, "disagree": 0}, "on_each_pair's_order": {"agree": 1, "disagree": 0}, "mean_difference": 1.8, "mean_absolute_difference_as_percent_of_the_mean_size": 30.5, "mean_absolute_difference_in_changes_between_members_as_percent_of_their_mean_size": 52.6}}}]}